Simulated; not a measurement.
{"formula": "NiRhTeO6", "space_group": "P4_2nm", "property": "electric field gradients and quadrupole couplings", "method": {"name": "r²SCAN+U (U = 2.4 eV on Ni)", "program": "our DFT code", "known_error": "In our tests on 74 crystals, none a known magnet or with a U, 83 quadrupole couplings lay typically 10% from the measured ones, but small ones can be far off, and in four salts with nearly degenerate d orbitals Fe's Mössbauer splittings were mostly 1.6 to 3 times too large."}, "notes": ["The gradients are for atoms at rest. Vzz is the tensor's principal value of largest size. A coupling is the size of eQVzz/h, for the isotope's tabulated quadrupole moment Q (Stone, IAEA, INDC(NDS)-0833, 2021). A site's number counts its element's sites in the structure's order.", "Spin–orbit coupling is left out, which can move the gradients at and beside Te. In our tests it moved some heavy elements' by next to nothing, and Bi's in Bi₂Se₃ by over half.", "The gradient at Ni is less sure than the known error says. In our repeats of gradients over 0.3 × 10²¹ V/m² that passed our other checks, our DFT code's and VASP's sizes differed by over a quarter at 17 of 48 sites of Ni and 12 of 44 of Ir, against 4% of all others.", "The gradients are those of the magnetic state, whose order, uneven filling of the orbitals or slight distortion can give a site a gradient or an asymmetry that the structure's symmetry forbids. Where it makes a site's atoms differ, the largest is given. An NQR line leaves out the hyperfine field of that order, which would split it.", "The remaining notes are on the crystal's structure and ground state.", "The magnetic orders were compared without spin–orbit coupling, which is strong on Rh, and can change which is lowest.", "r²SCAN+U can choose the wrong magnetic order, or give one to a crystal that really has none."], "caution": "Some of these results are doubtful; see the notes after them.", "structure": {"cell": {"a": 4.571, "c": 9.202}, "sites": [["Ni", "2a", 0, 0, 0], ["Rh", "2a", 0, 0, 0.3333], ["Te", "2a", 0, 0, 0.667], ["O", "4c", 0.1907, 0.1907, 0.5031], ["O", "4c", 0.1962, 0.1962, 0.8298], ["O", "4c", 0.2003, 0.2003, 0.1677]], "relaxed_in": "r²SCAN+U (U = 2.4 eV on Ni)", "starting_structure": "a calculated one from the Alexandria database"}, "values": {"sites": {"Ni": {"Vzz_1e21_V_per_m2": -0.8, "asymmetry": 0.17, "isotope": "61Ni", "quadrupole_coupling_size_MHz": 3.13, "highest_NQR_line_MHz": 1.57}, "Rh": {"Vzz_1e21_V_per_m2": -14.8, "asymmetry": 0.19}, "Te": {"Vzz_1e21_V_per_m2": 3.39, "asymmetry": 0.26}, "O1": {"Vzz_1e21_V_per_m2": -13.3, "asymmetry": 0.65, "Vzz_axis": "at right angles to c", "isotope": "17O", "quadrupole_coupling_size_MHz": 8.2, "highest_NQR_line_MHz": 2.3}, "O2": {"Vzz_1e21_V_per_m2": 11.7, "asymmetry": 0.85, "Vzz_axis": "at 13° to its shortest bond (to Te)", "isotope": "17O", "quadrupole_coupling_size_MHz": 7.21, "highest_NQR_line_MHz": 1.95}, "O3": {"Vzz_1e21_V_per_m2": 12.3, "asymmetry": 0.88, "Vzz_axis": "at 13° to its shortest bond (to Te)", "isotope": "17O", "quadrupole_coupling_size_MHz": 7.58, "highest_NQR_line_MHz": 2.05}}}, "ground_state": {"method": "r²SCAN+U", "program": "our DFT code", "energy_above_hull_meV_per_atom": 20, "magnetic_order": "ferromagnetic", "kind_of_order_is_decided_in_this_method": false}, "notes_on_the_results": {"notes": ["By Löwdin's projections, O1's p orbital along the axis of Vzz holds 1.87 electrons, and the two across it 1.57 each on average; O2's p orbital along the axis of Vzz holds 1.47 electrons, and the two across it 1.76 each on average; O3's p orbital along the axis of Vzz holds 1.48 electrons, and the two across it 1.79 each on average. These counts move charge from anions to cations, so they compare only between sites with like neighbours, and to about 0.03 electron. In our tests such counts followed large changes of a gradient, but not always those of about 10%.", "Where the asymmetry is near 1, Vzz's sign and axis say little.", "The remaining notes are on the crystal's structure and ground state.", "The magnetic order is undecided, since the lowest states are too close to rank with confidence.", "The gap depends on the order: in r²SCAN+U and on the same k-points, another state, with opposed spins and no net moment, has a gap that is 0.07 eV wider.", "The electrons with a U may settle in several states, and this is the lowest that a search found in this cell.", "The crystal has moments on Rh, which has no U, and in our tests on such compounds so narrow a gap in r²SCAN+U was typically a seventh of HSE06's."]}, "run_times": {"this_property": ["Our DFT code, r²SCAN+U single point with electric field gradients (18 atoms, 200 k-points, spin-polarised): 1.7 min on 4 vCPUs (AMD EPYC).", "Our DFT code, r²SCAN+U single point (18 atoms, 200 k-points, spin-polarised): 2.2 min on 4 vCPUs (AMD EPYC).", "Together these used 16 vCPU-minutes."]}}